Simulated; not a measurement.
{"formula": "Ca2Fe2Co3C4", "space_group": "Fmmm", "property": "optical response and colour of a metal", "method": {"name": "r²SCAN", "program": "dft", "known_error": "In our tests on 21 metals, its reflectance near 633 nm missed the measured one by 4 percentage points in the median, but by 19 to 28 in copper, TiN and AuAl₂, and in an earlier test by 38 in VN."}, "notes": ["The spectrum is that of independent particles, without local fields or spin–orbit coupling. The free electrons' damping isn't calculated, but taken as 0.1 eV. The transitions between bands are smeared by 0.1 eV, and their lifetimes, which would smooth peaks and dips, are left out.", "A reflectance is a flat surface's at normal incidence, and the colour is that of its mirror reflection in daylight. They and ε are means over polarisations. The film is free-standing and has that mean ε, and the sunlight is AM1.5G. The sphere is far smaller than the wavelength, and a value for a range is a mean over photon energy.", "These are the figures of the magnetic order that is given, and can change much with that order. The plasma energy and colour can be far off if the moments are false.", "The lowest plasmon is taken as the first energy at which ε₁ rises through zero with an ε₂ under 2, or under 5 if that zero is sharp. The strongest peak of energy loss can lie far higher. Over 8 eV ε₁ often grazes zero, so the plasmon can be many eV wide, and another zero could have counted. Its energy hasn't been tested against measurement.", "The remaining notes are on the crystal's structure and ground state.", "r²SCAN puts the magnetic metals Cr, Fe and Co too low in energy beside many of their compounds, so one that has been made can seem unstable, most of all where that element is among its competing phases.", "r²SCAN can give a metal moments that are too large, or that the real one lacks, and can choose the wrong order."], "structure": {"cell": {"a": 4.913, "b": 9.464, "c": 9.987}, "sites": [["Ca", "8i", 0, 0, 0.35], ["Fe", "8f", 0.25, 0.25, 0.25], ["Co", "4a", 0, 0, 0], ["Co", "8e", 0.25, 0.25, 0], ["C", "16m", 0, 0.1605, 0.1321]], "relaxed_in": "r²SCAN", "starting_structure": "a calculated one, made by putting other elements into a structure from the Materials Project or the Crystallography Open Database and relaxing it with the learned potential PET-OMat"}, "values": {"unscreened_plasma_energy_of_free_electrons_eV": 2.01, "least_unscreened_plasma_energy_over_polarisations_eV": 1.77, "polarisation_of_plasmon_and_onset": "along a", "lowest_plasmon_eV": 12.14, "interband_onset_eV": null, "reflectance_percent": {"450 nm": 47, "550 nm": 49, "633 nm": 53, "650 nm": 53}, "permittivity_at_633_nm": {"ε1": 4.1, "ε2": 22}, "interband_ε2": {"0.5 eV": 15, "0.75 eV": 16, "1 eV": 25, "1.25 eV": 26, "1.5 eV": 23, "2 eV": 21, "3 eV": 12, "5 eV": 8.9}, "colour_CIELAB": {"L*": 76, "a*": 2, "b*": 2, "C*": 3}, "sunlight_absorbed_by_an_opaque_piece_percent": 50, "daylight_through_a_10_nm_film_percent": 25, "width_of_hyperbolic_range_eV": 0.0, "absorption_of_a_small_sphere_in_water_um2_per_um3": {"400 to 700 nm": 15, "700 to 1350 nm": 4.0}, "mean_interband_ε2_from_800_to_2500_nm": 22}, "ground_state": {"method": "r²SCAN", "program": "dft", "energy_above_hull_meV_per_atom": 214, "magnetic_order": "ferrimagnetic"}, "notes_on_the_results": {"notes": ["The free electrons' plasma energy is 2.01 eV (2.1 along a, 2.1 along b and 1.8 along c). The plasmon is given for light polarised along a, where the crystal conducts best. That polarisation's ε₁ first rises through zero at 0.36 eV, but with an ε₂ of 32 that is too damped to count as a plasmon. The lowest zero that is sharp, or has little loss, is the plasmon at 12.14 eV.", "Up to 8 eV, the mean ε₂ of the transitions between bands has local peaks of 27 at 1.2 eV and 9.4 at 5.2 eV. For light polarised along a, the ε₂ of the transitions between bands is already over 1 at 0.3 eV, the lowest energy that is looked at, so no onset is given. A clear window, in which it stays under 1 just above the plasmon, is looked for only where the plasmon lies under 5 eV.", "At 633 nm, by axis, ε is 5.7 + 21i along a, −1.7 + 20i along b and 8.4 + 25i along c. Depending on the polarisation, it reflects 51% along a, 55% along b and 53% along c, a contrast of 4 points.", "The absorption of a small sphere of it in water has no strong, clear peak between 0.5 and 5 eV, but rises to 39 μm² per μm³ by 5 eV. The sphere's plasmon needs ε₁ near −3.5 and a small ε₂.", "From 5.27 eV to 7.02 eV, ε₁ is negative for one polarisation and positive for another, and that is the widest of several such stretches. But to count as hyperbolic it has to be larger in size than ε₂ in both, and no such range is 0.05 eV wide. Within that stretch it comes nearest at 6.14 eV, where ε is −2.1 + 6.9i along a, 2.6 + 8.5i along b and −0.95 + 7.4i along c."]}, "run_times": {"this_property": ["r²SCAN single point with independent-particle optics (11 atoms, 720 k-points, 180-point k-mesh for the optics, 137 bands, k·p interpolation between the k-points, spin-polarised): 61 s on 16 vCPUs (AMD EPYC)."]}}